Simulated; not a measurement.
{"formula": "ScRu2Sn", "space_group": "P4/mmm", "property": "Bader charges", "method": {"name": "r²SCAN, with Bader's analysis of the density", "program": "our DFT code", "known_error": "In our tests on over 100 crystals, our DFT code's and VASP's mean charges of an element differed by 0.01 e in the median, and by about 0.3 e at most, in perchlorates, where our DFT code's match a calculation with all the electrons."}, "notes": ["A Bader charge is not an oxidation state: in a salt it's usually smaller, and in an alloy it also counts how the atoms share the space.", "Our own script averages the atoms' charges, and gives any maximum of the density on a bond between two like atoms of a non-metal or metalloid to those atoms.", "Electrons between the atoms, as in an electride, count as an atom's unless the density has a maximum there.", "The values leave out spin–orbit coupling."], "structure": {"cell": {"a": 3.225, "c": 6.3}, "sites": [["Sc", "1a", 0, 0, 0], ["Ru", "2h", 0.5, 0.5, 0.2576], ["Sn", "1b", 0, 0, 0.5]], "relaxed_in": "r²SCAN", "starting_structure": "a calculated one from the Open Quantum Materials Database"}, "values": {"mean_charges_e": {"Sc": 1.55, "Ru": -1.04, "Sn": 0.53}, "mean_basin_volumes_Å3": {"Sc": 9.9, "Ru": 19.9, "Sn": 15.7}}, "ground_state": {"method": "r²SCAN", "program": "our DFT code", "energy_above_hull_meV_per_atom": 90, "magnetic_order": "none"}, "notes_on_the_results": {"notes": ["The remaining notes are on the crystal's structure and ground state.", "The crystal lies 90 meV per atom above another structure of this formula, one from the Materials Project in space group Fm-3m."]}, "run_times": {"this_property": ["Our DFT code, r²SCAN single point with Bader charges (4 atoms, 3,150 k-points): 25 s on 4 vCPUs (Intel Xeon)."]}}